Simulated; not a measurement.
{"formula": "SrPd", "space_group": "Pnma", "property": "Bader charges", "method": {"name": "r²SCAN, with Bader's analysis of the density", "program": "our DFT code", "known_error": "In our tests on over 100 crystals, our DFT code's and VASP's mean charges of an element differed by 0.01 e in the median, and by about 0.3 e at most, in perchlorates, where our DFT code's match a calculation with all the electrons."}, "notes": ["A Bader charge is not an oxidation state: in a salt it's usually smaller, and in an alloy it also counts how the atoms share the space.", "Our own script averages the atoms' charges, and gives any maximum of the density on a bond between two like atoms of a non-metal or metalloid to those atoms.", "Electrons between the atoms, as in an electride, count as an atom's unless the density has a maximum there."], "structure": {"cell": {"a": 7.993, "b": 4.505, "c": 6.037}, "sites": [["Sr", "4c", 0.1824, 0.25, 0.1308], ["Pd", "4c", 0.0347, 0.25, 0.6244]], "relaxed_in": "r²SCAN", "starting_structure": "a calculated one from the Alexandria database"}, "values": {"mean_charges_e": {"Sr": 1.3, "Pd": -1.3}, "mean_basin_volumes_Å3": {"Sr": 21.0, "Pd": 33.4}}, "ground_state": {"method": "r²SCAN", "program": "our DFT code", "energy_above_hull_meV_per_atom": 8, "magnetic_order": "none"}, "notes_on_the_results": {"notes": ["The remaining notes are on the crystal's structure and ground state.", "The crystal lies 8 meV per atom above another structure of this formula, one from the Materials Project in space group Cmcm."]}, "run_times": {"this_property": ["Our DFT code, r²SCAN single point with Bader charges (8 atoms, 384 k-points): 28 s on 4 vCPUs (AMD EPYC)."]}}